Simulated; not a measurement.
{"material": "amorphous SiO₂/largely crystalline HfO₂ with an oxide layer of 75% Ag and 25% B", "family": "dipole layers between amorphous silica and largely crystalline hafnia", "design": {"dopant": "B", "codopant": "Ag", "share": 75}, "added_cations_1e14_per_cm2": {"Ag": 5.44, "B": 1.81}, "method": "Learned potentials made this structure. NEP89 quenched the two films, and PET-MAD relaxed them, and then, with every mass set to 25 u, melted the middle of the stack at 5000 K, held it at 3200 K for 4.5 ps, cooled it to 1400 K in 9 ps and then to 100 K, and relaxed it. r²SCAN at 500 eV (PAW, Γ point, dipole correction) then relaxed it for up to 12 steps, towards 0.12 eV/Å. Atoms tagged 0 stayed where the potentials put them, and those tagged 2 moved as one body. The undoped stacks' and crystalline oxides' values were calculated beforehand in the DFT code, with the same PAW files. A threshold shift is the vacuum step of a blank, which is the same stack with a layer of HfO₂, less this stack's.", "check_against_measurements": "This method missed its check: for six elements, differences between mean shifts were 0.32 V off, where 0.25 was allowed and predicting no change gives 0.44. That supports a large change's direction, and not its size. The other quantities are unchecked. No measured shift was compared for Ag. No measured shift was compared for B.", "limits": "There is no silicon channel, gate metal or fixed charge, and the layer was put at the interface by hand. The potentials have no explicit long-range electrostatics. PET-MAD's energies favour large dipoles more than r²SCAN's do, so it probably exaggerates differences between layers. The slab's free faces can set its gap. The melt's height is fixed by an assumed volume for each oxide, which the added thickness mostly repeats.", "note": "This is one small glass. Its step scatters from glass to glass by 0.6 to 1.2 V, depending on the layer, so only the mean of many is a prediction. A state's shares are as the DFT code divides it among the atoms, and another division would give other shares.", "zero_of_the_shifts": "The blank only adds HfO₂ to HfO₂, which should shift nothing, yet its vacuum step lies 0.26 ± 0.05 V from that of the stack with no layer, for an unknown cause. So the zero of these shifts is unsure by about that much, and those from the blank were mostly more negative than the measured ones.", "threshold_shift_of_all_cells_V": {"mean": -0.777, "standard_error": 0.094, "cells": 124, "mean_from_the_stack_with_no_layer": -0.51}, "r2SCAN": {"vacuum_step_hafnia_less_silica_eV": -1.198, "slab_gap_eV": 2.874, "highest_filled_state_shares": {"Si": 0.02, "O": 0.37, "Hf": 0.01, "B": 0.0, "Ag": 0.6}, "lowest_empty_state_shares": {"Si": 0.02, "O": 0.38, "Hf": 0.03, "B": 0.01, "Ag": 0.56}, "threshold_shift_V": -0.429, "largest_force_left_eV_per_angstrom": 0.116, "dopants": {"Ag": {"effective_coordination_number": 2.57, "oxygen_bond_angstrom": 2.196, "share_of_its_oxygens_on_Si": 0.31, "share_of_its_oxygens_on_Hf": 0.77}, "B": {"effective_coordination_number": 2.96, "oxygen_bond_angstrom": 1.373, "share_of_its_oxygens_on_Si": 0.0, "share_of_its_oxygens_on_Hf": 1.0}}, "Si_O_Si_bridges": 44, "oxygens_on_one_Si": 8, "O_O_bonds": 0}, "structure_from_the_learned_potentials": {"cell_angstrom": [10.5, 10.5, 29.0], "elements": "Si Si O O Si O O Si O Si Si Si O O O O Si Si O O O O Si O O O O O Si O Si O O O O O Si O Si O Si O O O O O O O O O Si O Si Si Si Si O Si O O O O O Si Si O O O O O O Si O O O O O O Hf O O O O O Hf O O Hf O Hf O O Hf O O O Hf Hf O Hf Hf O O Hf O O O O Hf Hf O Hf Hf Hf O O O O Hf O O O O O O O Hf O Hf Hf O O Hf O O O O Hf Hf Hf O Hf O O O B O O Ag B Ag O Ag Ag Ag O Ag O", "tags": "10011110111001011101001010100101101010011100011111101000111000010011101011221221211222222111112112122221121222212121111222111111212221212121112211111111111111", "positions_angstrom": [[7.326, 4.696, 13.161], [10.06, 7.42, 6.498], [2.42, 7.739, 7.636], [3.684, 8.071, 9.945], [0.31, 9.282, 14.558], [0.693, 3.364, 9.739], [6.192, 5.556, 10.165], [6.4, 3.985, 7.044], [5.824, 10.148, 10.878], [5.634, 0.077, 14.705], [8.504, 2.618, 11.515], [7.18, 6.887, 6.192], [9.618, 8.591, 7.55], [6.49, 9.858, 13.491], [2.889, 2.609, 8.56], [0.842, 9.429, 10.212], [1.012, 2.524, 11.112], [7.64, 5.023, 9.649], [6.654, 5.325, 6.102], [1.85, 3.353, 12.189], [2.307, 5.9, 5.841], [6.117, 7.909, 5.461], [5.046, 5.001, 11.158], [0.992, 3.598, 7.035], [4.217, 3.981, 10.214], [8.722, 7.001, 5.632], [9.872, 7.742, 11.58], [6.251, 1.048, 8.608], [8.091, 9.01, 7.915], [5.85, 4.448, 12.459], [3.432, 8.661, 8.487], [1.884, 1.18, 10.738], [2.533, 2.708, 17.855], [0.709, 1.144, 8.482], [8.331, 3.868, 10.533], [4.889, 4.062, 7.614], [8.44, 7.063, 11.358], [2.571, 5.163, 8.315], [4.986, 8.916, 6.086], [2.004, 7.762, 11.92], [1.58, 0.174, 9.472], [0.54, 9.628, 12.952], [0.806, 8.001, 5.594], [0.138, 6.085, 7.259], [6.625, 2.439, 6.463], [7.206, 8.067, 11.685], [7.694, 1.384, 10.876], [8.235, 5.835, 12.404], [10.039, 2.133, 11.726], [8.516, 6.38, 9.868], [3.543, 7.607, 11.479], [2.778, 10.134, 8.479], [0.679, 8.674, 11.656], [1.266, 2.675, 8.369], [3.678, 4.028, 8.681], [6.469, 0.862, 6.984], [3.962, 6.07, 11.648], [6.053, 9.126, 12.126], [8.048, 3.205, 12.989], [7.447, 4.266, 8.244], [7.717, 10.283, 6.927], [4.834, 8.659, 7.692], [3.55, 8.438, 5.4], [6.922, 0.334, 9.917], [1.484, 5.181, 7.089], [7.299, 7.582, 7.677], [9.475, 8.36, 14.704], [7.913, 9.633, 9.4], [0.226, 0.181, 15.352], [5.354, 0.035, 6.059], [4.594, 8.451, 12.371], [2.321, 7.546, 6.022], [8.027, 9.572, 17.982], [7.944, 2.593, 17.857], [3.638, 4.317, 23.549], [6.083, 7.811, 23.597], [10.046, 5.539, 14.775], [6.403, 6.059, 21.785], [7.52, 0.811, 22.065], [6.59, 0.567, 15.922], [3.682, 6.056, 21.589], [5.431, 2.201, 18.448], [5.446, 9.862, 18.403], [8.936, 9.559, 21.588], [7.52, 4.31, 22.071], [8.89, 7.812, 23.546], [3.637, 0.812, 23.54], [2.271, 7.808, 22.067], [6.078, 0.807, 23.59], [3.393, 8.148, 15.957], [10.248, 0.824, 19.207], [2.317, 5.976, 17.876], [3.704, 9.406, 19.43], [7.276, 6.002, 18.301], [8.884, 0.813, 23.541], [4.544, 9.483, 15.213], [6.502, 7.998, 18.259], [10.184, 6.059, 23.174], [2.478, 7.819, 19.998], [2.271, 4.31, 22.071], [4.936, 9.557, 23.168], [6.402, 2.561, 21.783], [1.156, 9.56, 21.787], [6.476, 4.096, 18.314], [0.334, 4.008, 16.416], [6.082, 4.306, 23.6], [1.591, 8.401, 15.129], [8.93, 2.564, 21.589], [4.934, 6.058, 23.176], [2.268, 0.811, 22.069], [3.681, 2.567, 21.59], [8.96, 6.088, 19.4], [7.523, 7.809, 22.07], [3.738, 2.634, 19.457], [1.152, 6.059, 21.78], [2.97, 0.789, 19.896], [10.179, 4.306, 19.234], [7.756, 7.861, 19.962], [8.384, 6.852, 15.368], [8.888, 4.317, 23.546], [3.684, 9.557, 21.584], [1.151, 2.56, 21.779], [7.744, 0.855, 19.926], [5.005, 7.749, 19.707], [2.45, 4.296, 19.956], [4.038, 6.3, 15.32], [1.381, 4.304, 18.128], [10.118, 7.754, 19.195], [10.183, 9.558, 23.176], [3.684, 6.228, 19.414], [0.833, 7.807, 23.596], [0.827, 0.811, 23.598], [4.933, 2.56, 23.175], [4.9, 4.512, 19.444], [0.831, 4.307, 23.597], [7.745, 4.188, 19.976], [3.64, 7.81, 23.539], [6.818, 0.755, 17.869], [10.182, 2.56, 23.173], [9.257, 9.576, 19.52], [4.724, 6.887, 17.45], [9.122, 2.452, 19.508], [6.407, 9.558, 21.777], [8.93, 6.061, 21.588], [4.925, 1.4, 14.121], [4.742, 5.926, 16.404], [6.992, 7.764, 16.313], [2.878, 9.123, 17.625], [1.544, 1.119, 16.747], [10.164, 5.126, 16.058], [5.164, 3.136, 15.281], [7.259, 5.28, 14.641], [3.282, 2.213, 13.202], [0.79, 4.568, 13.466], [10.218, 2.151, 14.466], [5.36, 4.728, 16.654], [0.773, 8.132, 17.422], [9.492, 5.976, 16.96]]}, "structure_after_r2SCAN": {"cell_angstrom": [10.5, 10.5, 29.0], "elements": "Si Si O O Si O O Si O Si Si Si O O O O Si Si O O O O Si O O O O O Si O Si O O O O O Si O Si O Si O O O O O O O O O Si O Si Si Si Si O Si O O O O O Si Si O O O O O O Si O O O O O O Hf O O O O O Hf O O Hf O Hf O O Hf O O O Hf Hf O Hf Hf O O Hf O O O O Hf Hf O Hf Hf Hf O O O O Hf O O O O O O O Hf O Hf Hf O O Hf O O O O Hf Hf Hf O Hf O O O B O O Ag B Ag O Ag Ag Ag O Ag O", "tags": "10011110111001011101001010100101101010011100011111101000111000010011101011221221211222222111112112122221121222212121111222111111212221212121112211111111111111", "positions_angstrom": [[7.289, 4.647, 13.155], [10.06, 7.42, 6.498], [2.42, 7.739, 7.636], [3.682, 8.052, 9.93], [0.256, 9.175, 14.584], [0.704, 3.378, 9.732], [6.176, 5.531, 10.167], [6.4, 3.985, 7.044], [5.811, 10.138, 10.875], [5.495, -0.013, 14.696], [8.504, 2.597, 11.52], [7.18, 6.887, 6.192], [9.618, 8.591, 7.55], [6.417, 9.813, 13.508], [2.889, 2.609, 8.56], [0.829, 9.449, 10.236], [0.998, 2.532, 11.106], [7.629, 5.002, 9.662], [6.654, 5.325, 6.102], [1.833, 3.386, 12.173], [2.307, 5.9, 5.841], [6.117, 7.909, 5.461], [5.022, 4.981, 11.156], [0.992, 3.598, 7.035], [4.204, 3.958, 10.212], [8.722, 7.001, 5.632], [9.841, 7.728, 11.57], [6.251, 1.048, 8.608], [8.091, 9.01, 7.915], [5.807, 4.427, 12.46], [3.432, 8.661, 8.487], [1.891, 1.198, 10.735], [2.337, 2.503, 17.913], [0.709, 1.144, 8.482], [8.334, 3.848, 10.529], [4.889, 4.062, 7.614], [8.409, 7.044, 11.374], [2.571, 5.163, 8.315], [4.986, 8.916, 6.086], [1.975, 7.744, 11.889], [1.579, 0.179, 9.481], [0.495, 9.567, 12.988], [0.806, 8.001, 5.594], [0.138, 6.085, 7.259], [6.625, 2.439, 6.463], [7.177, 8.053, 11.682], [7.695, 1.365, 10.87], [8.187, 5.827, 12.434], [10.037, 2.117, 11.693], [8.494, 6.362, 9.884], [3.512, 7.586, 11.459], [2.778, 10.134, 8.479], [0.648, 8.66, 11.664], [1.266, 2.675, 8.369], [3.678, 4.028, 8.681], [6.469, 0.862, 6.984], [3.93, 6.05, 11.623], [6.017, 9.104, 12.118], [8.0, 3.175, 12.963], [7.447, 4.266, 8.244], [7.717, 10.283, 6.927], [4.834, 8.659, 7.692], [3.55, 8.438, 5.4], [6.913, 0.324, 9.921], [1.484, 5.181, 7.089], [7.299, 7.582, 7.677], [9.396, 8.29, 14.736], [7.905, 9.625, 9.396], [0.255, 0.039, 15.426], [5.354, 0.035, 6.059], [4.559, 8.43, 12.348], [2.321, 7.546, 6.022], [7.859, 9.39, 18.02], [7.764, 2.396, 17.901], [3.471, 4.112, 23.589], [5.917, 7.606, 23.637], [10.003, 5.479, 14.8], [6.236, 5.854, 21.824], [7.353, 0.606, 22.104], [6.392, 0.445, 15.965], [3.516, 5.851, 21.628], [5.252, 2.005, 18.498], [5.294, 9.665, 18.46], [8.77, 9.354, 21.628], [7.354, 4.105, 22.11], [8.724, 7.606, 23.585], [3.47, 0.607, 23.58], [2.105, 7.603, 22.106], [5.912, 0.601, 23.629], [3.293, 8.019, 15.93], [10.083, 0.632, 19.25], [2.17, 5.763, 17.909], [3.562, 9.202, 19.473], [7.129, 5.798, 18.349], [8.718, 0.608, 23.581], [4.415, 9.37, 15.172], [6.346, 7.8, 18.289], [10.018, 5.854, 23.214], [2.317, 7.625, 20.021], [2.105, 4.105, 22.111], [4.77, 9.352, 23.208], [6.235, 2.356, 21.822], [0.99, 9.354, 21.826], [6.298, 3.899, 18.332], [0.207, 3.875, 16.422], [5.915, 4.101, 23.64], [1.514, 8.222, 15.099], [8.764, 2.359, 21.628], [4.767, 5.852, 23.216], [2.102, 0.606, 22.109], [3.515, 2.362, 21.63], [8.796, 5.879, 19.442], [7.356, 7.604, 22.11], [3.556, 2.437, 19.484], [0.986, 5.853, 21.819], [2.792, 0.58, 19.932], [10.005, 4.097, 19.259], [7.589, 7.674, 19.997], [8.31, 6.764, 15.371], [8.722, 4.112, 23.586], [3.518, 9.352, 21.624], [0.985, 2.354, 21.819], [7.585, 0.654, 19.969], [4.845, 7.539, 19.75], [2.273, 4.102, 20.0], [3.957, 6.172, 15.307], [1.224, 4.1, 18.171], [9.943, 7.55, 19.261], [10.017, 9.353, 23.215], [3.525, 6.027, 19.449], [0.667, 7.602, 23.636], [0.661, 0.606, 23.638], [4.767, 2.354, 23.215], [4.724, 4.314, 19.46], [0.665, 4.102, 23.636], [7.563, 3.974, 20.012], [3.474, 7.605, 23.578], [6.64, 0.566, 17.9], [10.016, 2.355, 23.213], [9.074, 9.366, 19.559], [4.569, 6.728, 17.47], [8.93, 2.271, 19.551], [6.241, 9.353, 21.816], [8.764, 5.856, 21.628], [4.784, 1.3, 14.094], [4.622, 5.786, 16.411], [6.883, 7.573, 16.357], [2.766, 8.955, 17.634], [1.146, 0.419, 17.461], [10.068, 5.023, 16.068], [5.079, 3.072, 15.208], [7.202, 5.184, 14.652], [3.13, 2.186, 13.278], [0.739, 4.535, 13.478], [11.048, 2.108, 14.916], [5.239, 4.586, 16.672], [0.734, 7.877, 17.563], [9.382, 5.847, 16.985]]}, "run_times": ["melt and quench of 2 cells with the learned potential PET-MAD, 64 runs (158 atoms): 3,214 to 6,331 s each on 4 vCPUs (AMD EPYC, Intel Xeon).", "r²SCAN relaxation, 126 runs (158 atoms): 135 to 856 s each on 16 vCPUs (AMD EPYC, Intel Xeon).", "HSE06 single point, 4 runs (158 atoms): 378 to 540 s each on 16 vCPUs (AMD EPYC)."]}